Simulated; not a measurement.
{"formula": "Cs2RbVF6", "space_group": "R-3m", "property": "magnetocrystalline anisotropy and orbital moments", "method": {"name": "r²SCAN with spin–orbit coupling, in the projected form, by second variation", "program": "dft", "known_error": "Our tests hardly cover such a crystal, and so don't give its error. r²SCAN has no unique form for spins that can tilt. On 60 random magnets with small cells, in the DFT code but with older PAW data and coarser k-meshes, the spin–orbit part in its multicollinear form, which we trust less, differed from the projected form's by a median of 21%, and had the other sign for 6. In the projected form, second variation came within 10% of self-consistent runs for 56 of the 58 of those that had both."}, "notes": ["These values belong to the calculated collinear order, which may well not be the real one, and another order would have others.", "The anisotropy is for 0 K, and includes the dipolar energy. We haven't tested the orbital moments against measurements.", "The remaining notes are on the crystal's structure and ground state.", "In our tests on five chlorides and bromides, the gap in r²SCAN with a U was up to 1.5 eV too narrow. We have tested no fluoride, whose gap may be several eV too narrow.", "r²SCAN+U can choose the wrong magnetic order, or give one to a crystal that really has none.", "With a U, an order of the d orbitals can distort a crystal far more than it really does."], "caution": "Some of these results are doubtful; see the notes after them.", "values": {"anisotropy_constant_MJ_per_m3": -0.12, "anisotropy_energy_meV_per_magnetic_atom": -0.14, "easy_plane_at_right_angles_to": "c", "direction_is_clear_of_the_known_error": null, "spin_magnetisation_T": 0.12, "orbital_moments_μB": {"spins along c": {"V": -0.024}, "spins along [110]": {"V": -0.037}}}, "structure": {"cell": {"a": 6.51, "c": 16.074}, "sites": [["Cs", "6c", 0, 0, 0.2489], ["Rb", "3a", 0, 0, 0], ["V", "3b", 0, 0, 0.5], ["F", "18h", 0.141, 0.859, 0.5701]], "relaxed_in": "r²SCAN+U (U = 1 eV on V)", "starting_structure": "a calculated one from the Alexandria database"}, "ground_state": {"method": "r²SCAN+U", "program": "dft", "energy_above_hull_meV_per_atom": 0, "magnetic_order": "ferromagnetic", "kind_of_order_is_decided_in_this_method": false}, "notes_on_the_results": {"notes": ["These values may be far off, even in sign, since it is an insulator whose V has 2 of one spin's d orbitals, and none of the other's, over 80% full.", "Spin–orbit coupling is added to the collinear state by second variation. In r²SCAN the spin moments within atomic spheres are V 1.53 μB. This calculation leaves out the U, so its moments and gap differ from the ground state's. Without spin–orbit coupling, and on a rough k-mesh, the gap is about 1.2 eV.", "The spins come out lying in the plane at right angles to c. Along c they cost 0.144 meV per magnetic atom more, so K = −0.117 MJ/m³. In our tests on insulators semilocal functionals have missed by as much as this K, so which direction is easiest is in some doubt.", "In meV per magnetic atom, the energy along [110] less that along c is made of −0.143 from spin–orbit coupling in second variation and −0.001 from the dipolar fields between the atoms (without a sample's shape). Half the change in each element's spin–orbit energy is Cs +0.006, Rb +0.000, V −0.131, F −0.017. That splits what two elements cause together equally between them, and would add up to the first part if second order were exact.", "Orbital moments are means over a site's atoms, projected on orthogonalised (Löwdin) atomic orbitals, in second variation, and positive where parallel to the atom's spin.", "The anisotropy field 2|K|/M would be 2.48 T, but no field, magnetic hardness or energy product is given as a value where μ₀M is under 0.2 T.", "The dipolar part is summed over the spin density of the run without spin–orbit coupling. It leaves out each atom's field on itself, taking an atom to be all the points that lie nearest to it. With touching spheres as the atoms, it would be −0.005 meV per magnetic atom, in place of −0.001.", "In its projected form, r²SCAN sees the spin density only along the direction that is being tested, so a tilt of the spins away from that direction has no exchange field.", "The finest k-mesh has 480 points, with a smearing of 0.05 eV. The directions are compared by their free energies at that smearing. The PAW data and the cutoff, of 627 eV, are the defaults of the DFT code.", "The remaining notes are on the crystal's structure and ground state.", "The crystal's structure is within 0.1 Å of space group Fm-3m.", "The crystal's relaxation began in space group R-3 with 10 atoms in the primitive cell, and ended within 0.03 Å of the higher symmetry of space group R-3m.", "The magnetic order is undecided, since the lowest states are too close to rank with confidence."]}, "run_times": {"this_property": ["r²SCAN single point (10 atoms, 60 k-points, spin-polarised): 50 s on 4 vCPUs (Intel Xeon).", "NumPy and SciPy, dipolar sum over the spin density: 10 s on 4 vCPUs (Intel Xeon).", "r²SCAN single point with force-theorem magnetic anisotropy, continued from the converged state (10 atoms, 60 k-points, 480-point k-mesh for the non-self-consistent bands, spin-polarised): 4.3 min on 4 vCPUs (Intel Xeon).", "Together these used 21 vCPU-minutes."]}}